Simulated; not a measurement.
{"formula": "CrHfN", "space_group": "P4/nmm", "property": "magnetocrystalline anisotropy and orbital moments", "method": {"name": "r²SCAN with spin–orbit coupling, in the projected form, by second variation, summed by tetrahedra", "program": "dft", "known_error": "On 20 ferromagnetic metals in our tests, given their measured structures and orders, it had the measured easy direction for 16 and the anisotropy constant within a factor of two for 10, but another order can reverse its sign. r²SCAN has no unique form for spins that can tilt. On 60 random magnets with small cells, in the DFT code but with smearing, older PAW data and coarser k-meshes, the spin–orbit part in its multicollinear form, which we trust less, differed from the projected form's by a median of 21%, and had the other sign for 6. In the projected form, second variation came within 10% of self-consistent runs for 56 of the 58 of those that had both."}, "notes": ["In the calculated order, spins are opposed in all of the Cr–Cr pairs at 2.53 Å and in none at 3.13 Å. The real crystal's pattern can be another.", "With so heavy an element, second variation can be a third off a self-consistent result.", "The anisotropy is for 0 K, and includes the dipolar energy. We haven't tested the orbital moments against measurements.", "The remaining notes are on the crystal's structure and ground state.", "r²SCAN can give a metal moments that are too large, or that the real one lacks, and can choose the wrong order.", "r²SCAN puts the magnetic metals Cr, Fe and Co too low in energy beside many of their compounds, so this crystal's energy above the hull may be too high."], "values": {"anisotropy_constant_MJ_per_m3": 0.81, "anisotropy_energy_meV_per_magnetic_atom": 0.18, "easy_axis": "c", "direction_is_clear_of_the_k_point_error": true, "orbital_moments_μB": {"spins along c": {"Cr": -0.019, "Hf": -0.005}, "spins along a": {"Cr": -0.008, "Hf": -0.014}}}, "structure": {"origin_choice": 2, "cell": {"a": 3.132, "c": 7.457}, "sites": [["Cr", "2c", 0.25, 0.25, 0.0814], ["Hf", "2c", 0.25, 0.25, 0.6646], ["N", "2c", 0.25, 0.25, 0.3613]], "relaxed_in": "r²SCAN", "starting_structure": "a calculated one from the Alexandria database"}, "ground_state": {"method": "r²SCAN", "program": "dft", "energy_above_hull_meV_per_atom": 68, "magnetic_order": "antiferromagnetic"}, "notes_on_the_results": {"notes": ["Spin–orbit coupling is added to the collinear state by second variation. In r²SCAN the spin moments within atomic spheres are Cr ±1.88, Hf ±0.05 μB.", "The easy axis is c. Spins at right angles to it, along a, cost 0.185 meV per magnetic atom more, so K = 0.81 MJ/m³, to within about 0.03 from the k-points and how they are summed.", "In meV per magnetic atom, the energy along a less that along c is made of +0.199 from spin–orbit coupling in second variation with smearing, −0.009 from removing the smearing and −0.006 from the dipolar fields between the atoms (without a sample's shape). Half the change in each element's spin–orbit energy is Cr +0.021, Hf +0.174, N −0.002. That splits what two elements cause together equally between them, and would add up to the first part if second order were exact.", "Orbital moments are means over a site's atoms, projected on orthogonalised (Löwdin) atomic orbitals, in second variation, and positive where parallel to the atom's spin.", "The dipolar part is summed over the spin density of the run without spin–orbit coupling. It leaves out each atom's field on itself, taking an atom to be all the points that lie nearest to it. With touching spheres as the atoms, it would be −0.004 meV per magnetic atom, in place of −0.006.", "In its projected form, r²SCAN sees the spin density only along the direction that is being tested, so a tilt of the spins away from that direction has no exchange field.", "The finest k-mesh has 2,304 points. The directions' energies are summed on it by tetrahedra, which have no smearing but converge more slowly with the k-mesh. The density, the spin and orbital moments and the elements' shares have a Gaussian smearing of 0.1 eV. The PAW data and the cutoff, of 561 eV, are the defaults of the DFT code."]}, "run_times": {"this_property": ["r²SCAN single point (12 atoms, 288 k-points, spin-polarised): 38 s on 4 vCPUs (Intel Xeon).", "NumPy and SciPy, dipolar sum over the spin density: 6 s on 4 vCPUs (Intel Xeon).", "r²SCAN single point with force-theorem magnetic anisotropy, continued from the converged state (12 atoms, 288 k-points, 2,304-point k-mesh for the non-self-consistent bands, spin-polarised): 5.8 min on 4 vCPUs (Intel Xeon).", "Together these used 26 vCPU-minutes."]}}